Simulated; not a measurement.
{"formula": "LaY4Te5", "space_group": "Immm", "property": "Bader charges", "method": {"name": "r²SCAN+rVV10, with Bader's analysis of the density", "program": "our DFT code", "known_error": "In our tests on over 100 crystals, our DFT code's and VASP's mean charges of an element differed by 0.01 e in the median, and by about 0.3 e at most, in perchlorates, where our DFT code's match a calculation with all the electrons."}, "notes": ["Sites are numbered by element in the order of the structure's list, and are given only where an element's atoms differ by 0.05 e or more.", "A Bader charge is not an oxidation state: in a salt it's usually smaller, and in an alloy it also counts how the atoms share the space.", "Our own script averages the atoms' charges, and gives any maximum of the density on a bond between two like atoms of a non-metal or metalloid to those atoms.", "Electrons between the atoms, as in an electride, count as an atom's unless the density has a maximum there.", "The values leave out spin–orbit coupling."], "structure": {"cell": {"a": 4.354, "b": 6.214, "c": 22.087}, "sites": [["La", "2a", 0, 0, 0], ["Y", "4i", 0, 0, 0.2037], ["Y", "4i", 0, 0, 0.402], ["Te", "2d", 0.5, 0, 0.5], ["Te", "4j", 0.5, 0, 0.1069], ["Te", "4j", 0.5, 0, 0.3023]], "relaxed_in": "r²SCAN+rVV10", "starting_structure": "a calculated one from the Alexandria database"}, "values": {"mean_charges_e": {"La": 1.42, "Y": 1.64, "Te": -1.6}, "charges_of_unlike_sites_e": {"Te1": -1.63, "Te2": -1.56, "Te3": -1.61}, "mean_basin_volumes_Å3": {"La": 24.0, "Y": 17.5, "Te": 41.0}}, "ground_state": {"method": "r²SCAN+rVV10", "program": "our DFT code", "energy_above_hull_meV_per_atom": 35, "magnetic_order": "none"}, "run_times": {"this_property": ["Our DFT code, r²SCAN+rVV10 single point with Bader charges (10 atoms, 336 k-points): 17 s on 16 vCPUs (AMD EPYC)."]}}